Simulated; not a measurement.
{"formula": "Pd2HfGa", "space_group": "Fm-3m", "property": "relaxed structure and ground state", "method": {"name": "LDA", "program": "dft", "in_general": "The crystal is relaxed with density functional theory in a plane-wave PAW code, using LDA, the local density approximation, with spin. DFT starts from a learned potential's guess (PET-MAD or PET-OMat) where that lies near the starting structure, and from the starting structure too where the guess goes far. A few collinear magnetic orders are tried wherever a moment survives, and the relaxation keeps the starting symmetry unless such an order lowers it. All this is at 0 K, for perfectly ordered crystals, without zero-point energy, spin–orbit coupling, a Hubbard U or long-range dispersion forces.", "caveats": ["Its PAW files were made for PBE, and in tests two programs' LDA formation energies typically differed by 0.01 eV per atom, and by 0.02 in oxides."]}, "structure": {"cell": {"a": 6.284}, "sites": [["Pd", "8c", 0.25, 0.25, 0.25], ["Hf", "4a", 0, 0, 0], ["Ga", "4b", 0.5, 0.5, 0.5]], "relaxed_in": "LDA", "starting_structure": "a calculated one from the Alexandria database", "before_relaxation": {"space_group": "Fm-3m", "cell": {"a": 6.421}, "sites": [["Pd", "8c", 0.25, 0.25, 0.25], ["Hf", "4a", 0, 0, 0], ["Ga", "4b", 0.5, 0.5, 0.5]]}}, "values": {"volume_Å3_per_atom": 15.51, "density_g_per_cm3": 12.34, "formation_energy_eV_per_atom": -0.757, "band_gap_eV": 0.0, "magnetic_order": "none"}, "notes_on_the_results": {"notes": ["Relaxed Pd₂HfGa: space group Fm-3m, 4 atoms in the primitive cell, 15.51 Å³ per atom, 12.34 g/cm³", "Neighbours: Pd has 4 Ga at 2.72 Å, 4 Hf at 2.72 Å and 6 Pd at 3.14 Å. Hf has 8 Pd at 2.72 Å and 6 Ga at 3.14 Å. Ga has 8 Pd at 2.72 Å and 6 Hf at 3.14 Å.", "Formation energy: −0.757 eV per atom, from fcc Pd (space group Fm-3m), hcp Hf (space group P6_3/mmc) and α-Ga (space group Cmce).", "Magnetism: no moments. No lower state came from starting with parallel spins.", "Band gap (LDA): none, so it is a metal. The density of states at the Fermi level, averaged over about 0.1 eV, is 0.57 per eV per atom."]}, "run_times": {"this_calculation": ["The learned potential PET-MAD, first guess at the structure, which DFT may not use (4 atoms): 13 s on 4 vCPUs (Intel Xeon).", "LDA single point, 4 runs (4 atoms): from 3 s to 5 s (both of those: 8×8×8 k-mesh, spin-polarised, light settings) on 4 vCPUs (Intel Xeon), summing to 17 s.", "LDA relaxation, 2 runs (4 atoms): 8 s (9×9×9 k-mesh, 5 steps) and 10 s (15×15×15 k-mesh, 2 steps) on 4 vCPUs (Intel Xeon).", "LDA single point with band energies (4 atoms, 9×9×9 k-mesh, bands at 132 k-points): 5 s on 4 vCPUs (Intel Xeon).", "Together these used 3.5 vCPU-minutes."]}}